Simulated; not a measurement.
{"formula": "YB4", "space_group": "P4/mbm", "property": "relaxed structure and ground state", "method": {"name": "vdW-DF2", "program": "VASP 6.6.1", "in_general": "The crystal is relaxed with density functional theory in VASP, a plane-wave PAW code, using vdW-DF2, a nonlocal van der Waals functional, with spin. DFT starts from a learned potential's guess (PET-MAD or PET-OMat) where that lies near the starting structure, and from the starting structure too where the guess goes far. A few collinear magnetic orders are tried wherever a moment survives, and the relaxation keeps the starting symmetry unless such an order lowers it. All this is at 0 K, for perfectly ordered crystals, without zero-point energy, spin–orbit coupling or a Hubbard U. VASP gives the energies, forces and stresses, and our own optimiser moves the atoms and the cell, with the stress corrected for the finite cutoff."}, "values": {"volume_Å3_per_atom": 10.42, "density_g_per_cm3": 4.21, "formation_energy_eV_per_atom": -0.556, "band_gap_eV": 0.0, "magnetic_order": "none"}, "structure": {"cell": {"a": 7.155, "c": 4.071}, "sites": [["Y", "4g", 0.1803, 0.6803, 0], ["B", "4e", 0, 0, 0.203], ["B", "4h", 0.4125, 0.9125, 0.5], ["B", "8j", 0.038, 0.1754, 0.5]], "relaxed_in": "vdW-DF2", "starting_structure": "a calculated one from the Materials Project", "before_relaxation": {"space_group": "P4/mbm", "cell": {"a": 7.104, "c": 4.019}, "sites": [["Y", "4g", 0.1823, 0.6823, 0], ["B", "4e", 0, 0, 0.203], ["B", "4h", 0.4128, 0.9128, 0.5], ["B", "8j", 0.0383, 0.1758, 0.5]]}}, "notes_on_the_results": {"notes": ["Relaxed YB₄: space group P4/mbm, 20 atoms in the primitive cell, 10.42 Å³ per atom, 4.21 g/cm³", "Neighbours: Y has 18 B at 2.75 to 3.11 Å and 5 Y (1 at 3.65 and 4 at 3.71 Å). B1 has 5 B (1 at 1.65 and 4 at 1.76 Å) and 4 Y at 2.75 Å. B2 has 3 B (2 at 1.73 and 1 at 1.77 Å) and 6 Y (4 at 2.87 and 2 at 3.11 Å). B3 has 5 B (1 at 1.73, 2 at 1.76 and 2 at 1.82 Å) and 4 Y (2 at 2.77 and 2 at 2.86 Å).", "Formation energy: −0.556 eV per atom, from hcp Y (space group P6_3/mmc) and α-rhombohedral B (space group R-3m).", "Magnetism: no moments survive from a start with parallel spins.", "Band gap (vdW-DF2): none, so it is a metal. Its electrons could fill whole bands, but these overlap the next by at least 0.77 eV. The density of states at the Fermi level, averaged over about 0.1 eV, is 0.10 per eV per atom."]}, "run_times": {"this_calculation": ["VASP, vdW-DF2 single point, 2 runs (20 atoms): 63 s (24 k-points, spin-polarised, light settings) and 1.7 min (216 k-points) on 32 vCPUs.", "The learned potential PET-OMat, finite-difference Hessian to precondition DFT's relaxation (20 atoms): 11 s on 4 vCPUs (Intel Xeon).", "VASP, vdW-DF2 relaxation (20 atoms, 80 k-points, 4 steps): 3.0 min on 32 vCPUs (Intel Xeon).", "VASP, vdW-DF2 single point with band energies (20 atoms, 216 k-points, bands at 77 k-points): 2.0 min on 32 vCPUs (Intel Xeon).", "Together these used 4.2 vCPU-hours."]}}